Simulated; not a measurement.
{"material": "amorphous SiO₂/largely crystalline HfO₂ with an oxide layer of 75% Lu and 25% Ti", "family": "dipole layers between amorphous silica and largely crystalline hafnia", "design": {"dopant": "Lu", "codopant": "Ti", "share": 25}, "added_cations_1e14_per_cm2": {"Lu": 5.44, "Ti": 1.81}, "method": "Learned potentials made this structure. NEP89 quenched the two films, and PET-MAD relaxed them, and then, with every mass set to 25 u, melted the middle of the stack at 5000 K, held it at 3200 K for 4.5 ps, cooled it to 1400 K in 9 ps and then to 100 K, and relaxed it. r²SCAN at 500 eV (PAW, Γ point, dipole correction) then relaxed it for up to 12 steps, towards 0.12 eV/Å. Atoms tagged 0 stayed where the potentials put them, and those tagged 2 moved as one body. The undoped stacks' and crystalline oxides' values were calculated beforehand in the DFT code, with the same PAW files. A threshold shift is the vacuum step of a blank, which is the same stack with a layer of HfO₂, less this stack's.", "check_against_measurements": "This method missed its check: for six elements, differences between mean shifts were 0.32 V off, where 0.25 was allowed and predicting no change gives 0.44. That supports a large change's direction, and not its size. The other quantities are unchecked. No measured shift was compared for Lu. Measured with Ti alone, in other stacks: about +0.25 V for 1 nm of its oxide (Maeng et al., Applied Physics Letters 96, 082905, 2010).", "limits": "There is no silicon channel, gate metal or fixed charge, and the layer was put at the interface by hand. The potentials have no explicit long-range electrostatics. PET-MAD's energies favour large dipoles more than r²SCAN's do, so it probably exaggerates differences between layers. The slab's free faces can set its gap. The melt's height is fixed by an assumed volume for each oxide, which the added thickness mostly repeats.", "note": "This is one small glass. Its step scatters from glass to glass by 0.6 to 1.2 V, depending on the layer, so only the mean of many is a prediction. A state's shares are as the DFT code divides it among the atoms, and another division would give other shares.", "zero_of_the_shifts": "The blank only adds HfO₂ to HfO₂, which should shift nothing, yet its vacuum step lies 0.26 ± 0.05 V from that of the stack with no layer, for an unknown cause. So the zero of these shifts is unsure by about that much, and those from the blank were mostly more negative than the measured ones. This layer's mean shift is negative from the blank and positive from the stack with no layer, so the calculation doesn't show which way it moves a threshold.", "threshold_shift_of_all_cells_V": {"mean": -0.221, "standard_error": 0.071, "cells": 128, "mean_from_the_stack_with_no_layer": 0.044}, "r2SCAN": {"vacuum_step_hafnia_less_silica_eV": -1.744, "slab_gap_eV": 2.944, "highest_filled_state_shares": {"Si": 0.03, "O": 0.93, "Hf": 0.0, "Lu": 0.04, "Ti": 0.0}, "lowest_empty_state_shares": {"Si": 0.01, "O": 0.2, "Hf": 0.03, "Lu": 0.0, "Ti": 0.76}, "threshold_shift_V": -0.231, "largest_force_left_eV_per_angstrom": 0.061, "dopants": {"Lu": {"effective_coordination_number": 5.23, "oxygen_bond_angstrom": 2.213, "share_of_its_oxygens_on_Si": 0.75, "share_of_its_oxygens_on_Hf": 0.36}, "Ti": {"effective_coordination_number": 4.57, "oxygen_bond_angstrom": 1.917, "share_of_its_oxygens_on_Si": 0.36, "share_of_its_oxygens_on_Hf": 0.73}}, "Si_O_Si_bridges": 37, "oxygens_on_one_Si": 22, "O_O_bonds": 0}, "structure_from_the_learned_potentials": {"cell_angstrom": [10.5, 10.5, 29.0], "elements": "Si Si O O O Si O Si Si O O Si O O Si O O O O O O Si O O Si Si Si Si O O O Si O O O O Si O Si O O O O O Si O O O Si O O Si O Si O O Si O O O Si O Si O O O O O Si O Si O O O O Hf O Hf O Hf O O Hf O Hf Hf O O Hf O O O Hf O Hf O Hf O O O Hf O Hf O Hf Hf O Hf O O O O O O O O O O O O Hf O O O O Hf Hf O O Hf O O O Hf Hf Hf O Hf O O Hf O O O O O Lu O O O O O O Lu Lu O O Lu O Lu Ti O Ti Lu O", "tags": "011011000100011110110110101111011001110111111100100100111010000011000100212111112222122221121212211111221112212111212121221212121222212221112211111111111111111111111", "positions_angstrom": [[5.265, 9.789, 6.281], [7.524, 5.766, 9.314], [9.286, 3.034, 15.536], [4.364, 3.748, 6.686], [8.555, 5.151, 10.421], [3.376, 5.477, 16.246], [2.082, 4.79, 7.336], [4.171, 7.804, 8.294], [0.012, 1.104, 7.008], [2.258, 8.777, 11.971], [4.382, 6.175, 8.014], [0.307, 8.926, 6.016], [2.952, 1.602, 7.491], [0.752, 3.625, 13.344], [8.566, 8.834, 11.181], [0.445, 1.079, 13.14], [2.849, 4.963, 12.328], [5.263, 8.869, 7.658], [10.154, 2.946, 11.06], [9.207, 10.112, 12.033], [6.665, 4.502, 8.807], [3.122, 9.552, 10.888], [1.83, 2.927, 9.229], [0.81, 10.486, 6.12], [9.974, 10.292, 13.522], [8.231, 9.89, 6.253], [1.282, 5.05, 12.67], [8.668, 4.411, 14.927], [3.662, 6.912, 15.535], [3.619, 10.155, 14.582], [0.596, 0.721, 8.506], [4.386, 4.481, 12.125], [8.681, 2.305, 13.062], [3.448, 6.298, 5.645], [4.139, 8.991, 5.355], [8.998, 5.018, 13.464], [4.798, 9.931, 13.432], [6.848, 2.482, 10.719], [2.056, 1.378, 8.824], [1.037, 6.338, 13.65], [9.324, 8.446, 9.81], [1.82, 5.081, 16.227], [6.536, 6.832, 9.955], [6.029, 0.396, 13.577], [9.995, 4.44, 10.403], [4.428, 10.048, 11.772], [1.498, 8.148, 5.225], [10.365, 4.466, 8.813], [10.208, 2.5, 12.65], [6.758, 9.815, 5.595], [2.825, 8.132, 7.436], [5.954, 3.352, 9.749], [8.307, 6.558, 8.106], [2.994, 7.885, 5.828], [3.914, 8.312, 9.881], [2.68, 0.296, 9.917], [4.198, 3.028, 14.727], [8.932, 0.849, 6.645], [8.652, 7.539, 12.124], [9.318, 9.075, 5.327], [3.603, 5.219, 6.906], [0.397, 2.699, 6.898], [4.455, 2.186, 7.292], [5.073, 0.924, 6.456], [4.733, 4.051, 10.617], [0.511, 5.355, 11.281], [5.297, 2.321, 8.692], [10.45, 8.149, 7.435], [1.056, 3.74, 8.006], [5.054, 8.305, 13.492], [9.045, 8.014, 8.264], [8.076, 9.159, 7.686], [2.106, 5.855, 23.715], [0.34, 9.216, 18.472], [9.102, 5.855, 23.712], [8.921, 8.567, 18.684], [6.135, 7.381, 16.7], [3.58, 5.853, 19.573], [9.476, 6.628, 19.012], [7.445, 1.044, 19.629], [9.095, 3.046, 23.771], [2.1, 0.604, 23.721], [0.353, 1.896, 23.349], [0.356, 0.643, 21.765], [9.442, 6.965, 13.782], [9.108, 9.734, 22.252], [9.106, 0.606, 23.723], [0.352, 3.369, 21.963], [3.854, 7.145, 23.347], [5.698, 10.189, 16.487], [5.54, 4.874, 19.947], [5.603, 8.295, 23.774], [7.667, 5.81, 19.646], [5.599, 0.604, 23.708], [2.261, 8.585, 18.225], [7.361, 0.638, 21.765], [2.104, 4.482, 22.244], [5.635, 2.172, 19.919], [7.273, 2.262, 17.962], [9.052, 9.969, 20.182], [5.699, 3.442, 18.31], [5.559, 10.127, 19.82], [9.099, 4.48, 22.245], [7.34, 5.891, 21.765], [0.33, 3.546, 19.679], [3.807, 0.942, 19.551], [1.831, 6.674, 18.768], [5.596, 4.484, 22.248], [2.106, 3.047, 23.772], [9.044, 4.437, 20.208], [2.104, 8.297, 23.773], [1.79, 1.959, 19.539], [2.237, 9.935, 20.015], [4.055, 5.054, 17.718], [7.358, 8.615, 21.962], [9.419, 1.936, 19.75], [5.599, 5.853, 23.726], [7.149, 4.836, 15.348], [3.842, 0.636, 21.76], [4.312, 4.594, 15.219], [5.604, 9.726, 22.244], [5.596, 3.045, 23.772], [2.151, 4.513, 20.154], [3.855, 8.611, 21.954], [8.965, 0.083, 14.72], [3.848, 1.895, 23.341], [0.327, 6.301, 17.298], [3.851, 3.359, 21.946], [4.214, 2.054, 17.85], [7.353, 7.144, 23.349], [0.356, 8.615, 21.952], [0.358, 5.892, 21.76], [7.346, 3.365, 21.953], [0.365, 0.514, 19.443], [0.356, 7.148, 23.343], [2.105, 9.733, 22.246], [3.858, 5.888, 21.763], [5.676, 8.887, 18.095], [2.822, 2.375, 15.305], [4.136, 7.734, 18.874], [7.349, 1.898, 23.343], [9.109, 8.295, 23.775], [4.534, 3.184, 13.139], [0.232, 4.258, 17.893], [3.582, 10.13, 17.799], [5.331, 2.161, 15.503], [7.316, 1.048, 12.095], [0.156, 8.84, 13.88], [0.047, 1.28, 17.379], [7.084, 7.738, 19.178], [5.276, 5.794, 12.521], [9.098, 7.738, 16.835], [1.453, 7.893, 16.486], [2.214, 8.19, 14.187], [0.889, 2.969, 16.202], [7.178, 5.086, 17.888], [7.679, 7.217, 14.683], [8.555, 1.153, 16.439], [7.052, 9.388, 11.093], [5.566, 7.841, 11.373], [4.339, 0.734, 16.213], [7.705, 10.151, 18.054], [7.702, 6.498, 16.468], [5.602, 6.478, 14.525], [9.542, 5.588, 15.801]]}, "structure_after_r2SCAN": {"cell_angstrom": [10.5, 10.5, 29.0], "elements": "Si Si O O O Si O Si Si O O Si O O Si O O O O O O Si O O Si Si Si Si O O O Si O O O O Si O Si O O O O O Si O O O Si O O Si O Si O O Si O O O Si O Si O O O O O Si O Si O O O O Hf O Hf O Hf O O Hf O Hf Hf O O Hf O O O Hf O Hf O Hf O O O Hf O Hf O Hf Hf O Hf O O O O O O O O O O O O Hf O O O O Hf Hf O O Hf O O O Hf Hf Hf O Hf O O Hf O O O O O Lu O O O O O O Lu Lu O O Lu O Lu Ti O Ti Lu O", "tags": "011011000100011110110110101111011001110111111100100100111010000011000100212111112222122221121212211111221112212111212121221212121222212221112211111111111111111111111", "positions_angstrom": [[5.265, 9.789, 6.281], [7.495, 5.79, 9.298], [9.352, 3.362, 15.46], [4.364, 3.748, 6.686], [8.543, 5.234, 10.421], [3.482, 5.753, 16.128], [2.082, 4.79, 7.336], [4.171, 7.804, 8.294], [0.012, 1.104, 7.008], [2.324, 8.889, 11.97], [4.382, 6.175, 8.014], [0.307, 8.926, 6.016], [2.952, 1.602, 7.491], [0.807, 3.854, 13.341], [8.65, 9.044, 11.089], [0.521, 1.294, 13.141], [2.87, 5.188, 12.233], [5.263, 8.869, 7.658], [10.217, 3.086, 11.068], [9.358, 10.303, 11.914], [6.665, 4.502, 8.807], [3.18, 9.608, 10.85], [1.829, 2.926, 9.227], [0.81, 10.486, 6.12], [10.048, 10.493, 13.437], [8.231, 9.89, 6.253], [1.314, 5.27, 12.604], [8.722, 4.725, 14.857], [3.782, 7.177, 15.423], [3.715, 10.358, 14.495], [0.596, 0.721, 8.506], [4.397, 4.695, 12.002], [8.742, 2.523, 13.056], [3.448, 6.298, 5.645], [4.139, 8.991, 5.355], [9.05, 5.28, 13.379], [4.876, 10.108, 13.34], [6.79, 2.642, 10.762], [2.056, 1.378, 8.824], [1.086, 6.564, 13.571], [9.397, 8.503, 9.775], [1.929, 5.38, 16.096], [6.501, 6.894, 9.864], [6.083, 0.598, 13.487], [9.997, 4.557, 10.387], [4.489, 10.166, 11.69], [1.498, 8.148, 5.225], [10.365, 4.466, 8.813], [10.272, 2.705, 12.658], [6.758, 9.815, 5.595], [2.825, 8.132, 7.436], [5.888, 3.412, 9.726], [8.307, 6.558, 8.106], [2.994, 7.885, 5.828], [3.939, 8.36, 9.871], [2.702, 0.332, 9.904], [4.282, 3.286, 14.6], [8.932, 0.849, 6.645], [8.579, 7.778, 12.076], [9.318, 9.075, 5.327], [3.603, 5.219, 6.906], [0.397, 2.699, 6.898], [4.455, 2.186, 7.292], [5.073, 0.924, 6.456], [4.662, 4.192, 10.502], [0.503, 5.525, 11.228], [5.297, 2.321, 8.692], [10.45, 8.149, 7.435], [1.056, 3.74, 8.006], [5.19, 8.504, 13.412], [9.045, 8.014, 8.264], [8.076, 9.159, 7.686], [2.265, 6.326, 23.553], [0.502, 9.581, 18.338], [9.26, 6.326, 23.55], [9.084, 8.961, 18.52], [6.219, 7.749, 16.601], [3.751, 6.249, 19.423], [9.632, 7.026, 18.838], [7.602, 1.441, 19.467], [9.254, 3.516, 23.609], [2.259, 1.075, 23.559], [0.512, 2.367, 23.187], [0.516, 1.114, 21.604], [9.513, 7.222, 13.674], [9.267, 10.205, 22.09], [9.265, 1.077, 23.561], [0.511, 3.84, 21.801], [4.013, 7.616, 23.186], [5.894, 10.552, 16.346], [5.701, 5.299, 19.808], [5.762, 8.765, 23.613], [7.799, 6.214, 19.5], [5.758, 1.075, 23.546], [2.404, 8.945, 18.072], [7.52, 1.108, 21.603], [2.263, 4.953, 22.082], [5.797, 2.598, 19.778], [7.41, 2.632, 17.795], [9.207, 10.384, 20.013], [5.852, 3.813, 18.162], [5.72, 10.538, 19.68], [9.258, 4.951, 22.084], [7.498, 6.362, 21.604], [0.481, 3.956, 19.539], [3.956, 1.33, 19.386], [1.988, 7.041, 18.582], [5.756, 4.955, 22.086], [2.265, 3.518, 23.61], [9.208, 4.875, 20.054], [2.263, 8.768, 23.612], [1.935, 2.365, 19.325], [2.398, 10.354, 19.846], [4.19, 5.38, 17.588], [7.517, 9.086, 21.801], [9.573, 2.348, 19.59], [5.758, 6.323, 23.564], [7.206, 5.137, 15.276], [4.0, 1.106, 21.598], [4.388, 4.846, 15.099], [5.763, 10.197, 22.082], [5.755, 3.516, 23.61], [2.296, 4.938, 20.002], [4.014, 9.082, 21.793], [8.978, 0.274, 14.582], [4.008, 2.366, 23.18], [0.442, 6.651, 17.16], [4.01, 3.83, 21.785], [4.384, 2.404, 17.694], [7.512, 7.615, 23.188], [0.516, 9.086, 21.791], [0.517, 6.363, 21.599], [7.505, 3.836, 21.791], [0.506, 0.928, 19.229], [0.515, 7.619, 23.182], [2.264, 10.204, 22.084], [4.017, 6.359, 21.602], [5.83, 9.262, 17.961], [2.932, 2.618, 15.206], [4.281, 8.119, 18.758], [7.508, 2.369, 23.182], [9.268, 8.766, 23.613], [4.558, 3.409, 13.014], [0.342, 4.616, 17.744], [3.758, 10.468, 17.64], [5.458, 2.453, 15.34], [7.418, 1.219, 12.046], [0.218, 9.049, 13.803], [0.123, 1.597, 17.204], [7.251, 8.137, 19.052], [5.318, 5.981, 12.406], [9.208, 8.126, 16.667], [1.571, 8.246, 16.336], [2.298, 8.409, 14.143], [0.973, 3.289, 16.045], [7.309, 5.47, 17.763], [7.744, 7.506, 14.574], [8.591, 1.447, 16.252], [7.162, 9.646, 10.936], [5.718, 8.045, 11.292], [4.481, 1.026, 16.065], [7.845, 10.52, 17.905], [7.798, 6.897, 16.354], [5.701, 6.678, 14.408], [9.611, 5.926, 15.692]]}, "run_times": ["melt and quench of 2 cells with the learned potential PET-MAD, 64 runs (165 atoms): 2,186 to 5,502 s each on 4 vCPUs (AMD EPYC, Intel Xeon).", "r²SCAN relaxation, 128 runs (165 atoms): 105 to 862 s each on 16 vCPUs (AMD EPYC, Intel Xeon).", "HSE06 single point, 4 runs (165 atoms): 472 to 562 s each on 16 vCPUs (AMD EPYC)."]}